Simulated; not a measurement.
{"formula": "SeBr2", "space_group": "Fd-3m", "property": "relaxed structure and formation energy", "method": {"name": "r²SCAN+rVV10", "program": "dft"}, "notes": ["A learned potential took the relaxation's first steps, and DFT finished it. No distortion of lower symmetry was looked for, except any that an order of spins or orbitals brings, so the crystal may be unstable against one.", "The hull is built from a list of measured and predicted phases of these elements, in the same method. Most of those were relaxed by a learned potential and then loosely by DFT, which in a few left the potential's cell as it was.", "The states at the Fermi level are averaged over about 0.1 eV."], "caution": "Some of these results are doubtful; see the notes after them.", "structure": {"origin_choice": 2, "cell": {"a": 11.889}, "sites": [["Se", "8a", 0.125, 0.125, 0.125], ["Br", "16c", 0, 0, 0]], "relaxed_in": "r²SCAN+rVV10", "before_relaxation": {"source": "a calculated one from the Open Quantum Materials Database", "space_group": "Fd-3m", "origin_choice": 2, "cell": {"a": 11.89}, "sites": [["Se", "8a", 0.125, 0.125, 0.125], ["Br", "16c", 0, 0, 0]]}}, "values": {"formation_energy_eV_per_atom": 0.105, "energy_above_hull_meV_per_atom": 233, "cohesive_energy_eV_per_atom": 1.78, "band_gap_eV": 0.0, "states_at_fermi_level_per_eV_per_atom": 0.14, "unenhanced_sommerfeld_coefficient_mJ_per_K2_per_mol_of_atoms": 0.32, "density_g_per_cm3": 1.89, "volume_Å3_per_atom": 70.02, "magnetic_order": "none", "dimensions_of_bonding": 3, "is_polar": false, "nearest_neighbours_Å": {"Se–Br": 2.57}, "neighbours": {"Se": "4 Br at 2.57 Å [SeBr₄ tetrahedron]", "Br": "2 Se at 2.57 Å (180° apart)"}, "lowest_mixture_of_other_formulas": [{"formula": "SeBr4", "space_group": "C2/c", "share_of_atoms": 0.833, "formation_energy_eV_per_atom": -0.154, "structure_is_by_analogy": true}, {"formula": "Se", "share_of_atoms": 0.167}], "energy_above_that_mixture_meV_per_atom": 233}, "notes_on_the_results": {"notes": ["Through its 4 Br, Se shares corners with 4 Se (Se–Br–Se 180°).", "The formation energy is relative to trigonal Se and solid Br₂.", "Another structure of this formula, one from the Materials Project in space group P4_2/mnm, whose strongest bonds, judged by their lengths, form chains, lies 75 meV per atom below the crystal. That structure has a formation energy of 0.030 eV per atom and 35.2 Å³ per atom, and is listed with 6 atoms in its primitive cell. On its own mesh of k-points, that structure's gap is 1.2 eV in r²SCAN+rVV10.", "The relaxed crystal is itself among the listed phases, one from OQMD.", "No moments survive from a start with parallel spins.", "It has no gap, as the valence and conduction bands overlap, by at least 0.23 eV.", "In our runs, under 1% of the halogen-rich crystals that began from a measured structure were metals without moments. So the real crystal may distort, split its valences or take moments, and have a gap, though HSE06 seldom opened one in such a metal's own structure."], "on_the_method": {"known_error": "On compounds with a large volume per atom in our tests, it missed measured formation enthalpies by 0.06 eV per atom and volumes by 1.7% on average. Its competing phases and elements may have used any of our builds. Put on one zero, their energies agreed within 0.13 meV per atom in nine of ten, but about one magnetic run in fifty ended in another state."}}, "run_times": {"relaxation_and_ground_state": ["The learned potential PET-MAD, first guess at the structure, which DFT may not use (6 atoms): 10 s on 4 vCPUs (AMD EPYC).", "r²SCAN+rVV10 single point, 3 runs (6 atoms): from 9 s (4×4×4 k-mesh, light settings) to 12 s (3×3×3 k-mesh, spin-polarised) on 4 vCPUs (Intel Xeon), summing to 32 s.", "r²SCAN+rVV10 relaxation (6 atoms, 5×5×5 k-mesh, 3 steps): 16 s on 4 vCPUs (Intel Xeon).", "r²SCAN+rVV10 relaxation (6 atoms, 6×6×6 k-mesh, 2 steps): 8 s on 16 vCPUs (Intel Xeon).", "r²SCAN+rVV10 single point with band energies, 2 runs (6 atoms, 5×5×5 k-mesh): 12 s (bands at 12 k-points) and 15 s (bands at 29 k-points) on 4 vCPUs (Intel Xeon).", "r²SCAN+rVV10 single point with band energies (6 atoms, 5×5×5 k-mesh, bands at 72 k-points): 10 s on 16 vCPUs (Intel Xeon).", "Together these used 10 vCPU-minutes."]}}